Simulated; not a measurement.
{"material": "Cr(110) on AlF₃(10−10) (rhombohedral trifluoride structure)", "family": "metal films on oxides and halides", "design": {"metal": "Cr(110)", "substrate": "AlF3(10-10)"}, "interface": "Cr(110) on AlF₃(10−10) (rhombohedral trifluoride structure)", "metal_structure": "bcc", "model": "A clean film on a clean face, at 0 K. It is strained to a common cell with at least six of its atoms to a layer, and never to a smaller one or a multiple of that, even where the two lattices match, so it usually meets the face at many different sites. The work of adhesion is the work to part them, or twice the metal's surface energy if that is less. The contact angle follows from it by the Young–Dupré equation.", "method": "r²SCAN+rVV10 with PAW at 450 eV, in our DFT code. The learned potential PET-MAD searched for the face's reconstruction and the film's placing, and DFT relaxed the lowest that it found, with the ceramic's lower half held and the film's outer layers rigid. There is no dipole correction. Each material's crystal and surface energy, and an insulator's band edges, were calculated once beforehand, and aren't among this design's timed runs.", "check_against_measurements": {"summary": "The work of adhesion was compared with published wetting, mostly read at second hand (Harding 1970, Ogino 1973, Li 1992, Gladkikh 2015, and others). Nearly all is of liquid drops, whose works were divided by 0.78, the median ratio of the liquids' measured tensions to the calculated surface energies. On 46 pairs, changes were 0.73 J/m² off, against 0.84 for predicting none, but changes of substrate alone were no better than predicting none, and Fe, Co and Ni on silica came out about 1 J/m² too low. So the least change is supported only for a change of metal. A single contact angle, fitted to all pairs, does better, at 0.60. Pairs that reacted in the laboratory were left out, though some are allowed here, such as Ti on MgO. The angle was not scored, and the height and the barrier are unchecked. Three pairs that were found later, on Y₂O₃ and BaTiO₃, were missed by 0.4 to 0.6 J/m², and leave those figures nearly as they are. Only 16 of the listed crystals were compared, so the rest are unchecked, as are films of Sb, Bi and compounds.", "properties": {"work of adhesion": {"bar": "missed, with an error in a change of 0.73 J/m² where at most 0.45 was allowed, and 73% of signs right where 80% were needed", "least_change_taken_as_resolved": "0.8 J/m²"}}, "failed": {"a work of adhesion's change between two substrates": "an error in a change of 0.68 J/m², against a bar of 0.45 and 0.60 for predicting no change"}}, "warnings": ["This method makes chromium far too magnetic, with 2.4 to 2.8 μB inside test films and a lattice constant of 2.945 Å in our DFT code, and 2.7 μB and 2.950 Å for the crystal in VASP, against a measured 0.62 μB and 2.884 Å (as quoted by Harris-Lee et al. 2021, arXiv:2103.02532). Held nonmagnetic, in cells of other strains, its surface energy was a quarter higher, and its work to part about 0.1 J/m² higher on three oxides and 1.0 higher on one nitride. So its values needn't be real chromium's.", "The pair was screened for reactions by a potential with no spin, which can miss this metal's."], "work_of_adhesion_J_per_m2": 1.04, "work_to_part_J_per_m2": 1.04, "work_to_part_before_sides_relax_J_per_m2": 2.3, "work_to_part_by_PET_MAD_J_per_m2": 1.08, "given_back_as_sides_relax_J_per_m2": {"film": 0.08, "ceramic": 1.18}, "contact_angle_degrees": 132, "metal_surface_energy_J_per_m2": 3.13, "ceramic_surface_energy_mean_of_both_faces_J_per_m2": 1.28, "first_layer_above_highest_ceramic_atom_angstrom": 1.79, "first_layer_to_nearest_ceramic_atom": {"Cr–F": {"least_angstrom": 2.13, "mean_angstrom": 2.4, "film_atoms": 20, "film_atoms_near_the_least": 14, "near_means_within_angstrom": 0.35}, "Cr–Al": {"least_angstrom": 2.51, "mean_angstrom": 3.1, "film_atoms": 20, "film_atoms_near_the_least": 8, "near_means_within_angstrom": 0.35}}, "in_the_top_angstrom_of_a_cell_of_the_bare_face": "2 F", "area_angstrom2": 120.0, "film_principal_strains": [0.0498, -0.0684], "angle_as_laid_between_film_shortest_in_plane_bond_and_face_shortest_repeat_degrees": 0.0, "k_mesh": [5, 1, 1], "electron_barrier_with_HSE06_edges_eV": 3.25, "ceramic_HSE06_gap_on_its_mesh_eV": 10.71, "barrier_range_over_the_middle_atoms_eV": 1.33, "barrier_definition": "The bulk's HSE06 conduction edge, lined up on the electrostatic potential at the slab's middle atoms, less the slab's r²SCAN+rVV10 Fermi level. The range is the span of those atoms' line-ups. That span is between single sites of a thin, relaxed slab, and isn't the mean's error. In 173 test designs the innermost atoms alone moved the mean by at most about 0.25 eV.", "bulk_HSE06_and_r2SCAN_edges_seconds_on_16_CPUs": 45, "crystals": ["AlF₃ is indexed in R-3c, with a = 4.802 Å, c = 12.491 Å, as DFT relaxed it. It started from the Crystallography Open Database's entry 1000467, which PET-MAD relaxed first."], "structure_relaxed_by_PET_MAD": {"cell_angstrom": [[-1.723, 4.482, 0.0], [-23.319, -8.964, 0.0], [0.0, 0.0, 27.152]], "elements": ["F", "F", "F", "F", "F", "F", "Al", "Al", "Al", "Al", "F", "F", "F", "F", "F", "F", "F", "F", "F", "F", "F", "F", "Al", "Al", "Al", "Al", "F", "F", "F", "F", "F", "F", "F", "F", "F", "F", "F", "F", "Al", "Al", "Al", "Al", "F", "F", "F", "F", "F", "F", "F", "F", "F", "F", "F", "F", "Al", "Al", "Al", "Al", "F", "F", "F", "F", "F", "F", "F", "F", "F", "F", "F", "F", "Al", "Al", "Al", "Al", "F", "F", "F", "F", "F", "F", "F", "F", "F", "F", "F", "F", "Al", "Al", "Al", "Al", "F", "F", "F", "F", "F", "F", "Cr", "Cr", "Cr", "Cr", "Cr", "Cr", "Cr", "Cr", "Cr", "Cr", "Cr", "Cr", "Cr", "Cr", "Cr", "Cr", "Cr", "Cr", "Cr", "Cr", "Cr", "Cr", "Cr", "Cr", "Cr", "Cr", "Cr", "Cr", "Cr", "Cr", "Cr", "Cr", "Cr", "Cr", "Cr", "Cr", "Cr", "Cr", "Cr", "Cr", "Cr", "Cr", "Cr", "Cr", "Cr", "Cr", "Cr", "Cr", "Cr", "Cr", "Cr", "Cr", "Cr", "Cr", "Cr", "Cr", "Cr", "Cr", "Cr", "Cr", "Cr", "Cr", "Cr", "Cr", "Cr", "Cr", "Cr", "Cr", "Cr", "Cr", "Cr", "Cr", "Cr", "Cr", "Cr", "Cr", "Cr", "Cr", "Cr", "Cr"], "positions_angstrom": [[-9.545, -3.097, 5.5], [-21.205, -7.579, 5.5], [-5.054, 2.615, 5.503], [-16.714, -1.867, 5.503], [-7.877, 0.176, 6.797], [-19.537, -4.306, 6.797], [-4.026, -1.445, 6.904], [-15.685, -5.927, 6.904], [-11.508, 0.614, 6.903], [-23.168, -3.868, 6.903], [-1.625, 1.316, 6.797], [-13.285, -3.166, 6.797], [-11.884, -1.04, 6.922], [-23.544, -5.522, 6.922], [-5.413, -0.468, 6.921], [-17.072, -4.95, 6.921], [-6.192, 1.727, 7.905], [-17.852, -2.755, 7.905], [-10.993, -3.19, 7.902], [-22.653, -7.672, 7.902], [-3.051, -0.632, 8.058], [-14.711, -5.113, 8.058], [-0.953, 2.166, 8.077], [-12.613, -2.316, 8.077], [-6.809, -0.006, 8.078], [-18.469, -4.488, 8.078], [-10.241, 0.665, 8.059], [-21.901, -3.817, 8.059], [-7.124, -1.751, 8.369], [-18.784, -6.233, 8.369], [-2.355, 3.25, 8.37], [-14.015, -1.231, 8.37], [-1.512, 0.986, 9.309], [-13.172, -3.496, 9.309], [-8.015, 0.495, 9.309], [-19.675, -3.987, 9.309], [-11.724, -1.414, 9.477], [-23.383, -5.896, 9.477], [-7.773, -2.988, 9.477], [-19.433, -7.47, 9.477], [-1.943, -0.747, 9.477], [-13.603, -5.229, 9.477], [-5.545, -0.08, 9.477], [-17.205, -4.562, 9.477], [-4.12, 2.014, 9.749], [-15.78, -2.468, 9.749], [-9.263, -2.014, 9.749], [-20.922, -6.496, 9.749], [-10.142, 0.226, 10.596], [-21.802, -4.255, 10.596], [-3.287, -0.257, 10.595], [-14.946, -4.739, 10.595], [-6.982, -2.142, 10.893], [-18.642, -6.624, 10.893], [-4.769, 0.729, 10.86], [-16.429, -3.753, 10.86], [-10.599, -1.498, 10.83], [-22.258, -5.98, 10.83], [-2.506, 3.605, 10.863], [-14.166, -0.877, 10.863], [-11.01, -3.227, 11.107], [-22.67, -7.709, 11.107], [-6.253, 1.688, 11.236], [-17.912, -2.794, 11.236], [-5.361, -0.528, 12.042], [-17.02, -5.01, 12.042], [-11.88, -0.965, 11.985], [-23.539, -5.447, 11.985], [-4.008, 1.547, 12.306], [-15.668, -2.935, 12.306], [-23.293, -8.948, 12.209], [-11.633, -4.466, 12.209], [-7.573, 2.258, 12.314], [-19.233, -2.223, 12.314], [-9.488, -1.666, 12.253], [-21.148, -6.148, 12.253], [-8.157, 0.568, 12.581], [-19.817, -3.914, 12.581], [-1.515, 0.957, 12.349], [-13.175, -3.524, 12.349], [-2.297, 3.174, 13.293], [-13.957, -1.308, 13.293], [-7.25, -1.668, 13.34], [-18.91, -6.15, 13.34], [-11.162, -3.667, 13.74], [-22.821, -8.148, 13.74], [-8.806, -0.736, 13.577], [-20.466, -5.218, 13.578], [-2.725, 1.446, 13.518], [-14.385, -3.036, 13.518], [-6.59, 2.131, 13.846], [-18.249, -2.351, 13.846], [-3.005, -0.307, 13.987], [-14.665, -4.789, 13.987], [-10.43, -0.024, 13.945], [-22.09, -4.506, 13.944], [-28.39, -3.63, 15.821], [-26.484, -1.572, 15.715], [-31.994, -1.32, 15.733], [-35.356, -5.905, 15.757], [-33.634, -3.665, 15.91], [-37.276, -7.939, 15.68], [-42.598, -8.191, 15.694], [-40.795, -5.947, 15.751], [-44.417, -10.343, 15.814], [-47.998, -8.017, 15.665], [-29.135, -1.465, 15.751], [-25.616, -3.457, 15.68], [-30.938, -3.709, 15.694], [-36.338, -3.535, 15.665], [-32.758, -5.861, 15.814], [-38.144, -6.054, 15.716], [-43.654, -5.802, 15.733], [-40.05, -8.112, 15.822], [-45.293, -8.147, 15.91], [-47.016, -10.387, 15.757], [-30.088, -2.507, 17.589], [-28.258, -0.295, 17.577], [-31.872, -4.758, 17.669], [-37.236, -4.751, 17.573], [-35.454, -2.513, 17.621], [-39.052, -7.022, 17.63], [-44.384, -7.002, 17.635], [-40.905, -9.25, 17.636], [-46.245, -9.24, 17.625], [-48.04, -11.478, 17.616], [-27.393, -2.54, 17.63], [-48.896, -9.233, 17.573], [-29.246, -4.768, 17.635], [-34.585, -4.758, 17.625], [-32.725, -2.52, 17.635], [-36.38, -6.996, 17.616], [-41.748, -6.989, 17.589], [-39.918, -4.777, 17.577], [-43.532, -9.24, 17.669], [-47.113, -6.995, 17.62], [-28.309, -3.644, 19.57], [-26.494, -1.403, 19.57], [-31.847, -1.403, 19.57], [-35.477, -5.885, 19.57], [-33.662, -3.644, 19.57], [-37.292, -8.126, 19.57], [-42.645, -8.126, 19.57], [-40.83, -5.885, 19.57], [-44.46, -10.367, 19.57], [-47.998, -8.126, 19.57], [-29.171, -1.403, 19.57], [-25.633, -3.644, 19.57], [-30.986, -3.644, 19.57], [-36.339, -3.644, 19.57], [-32.801, -5.885, 19.57], [-38.154, -5.885, 19.57], [-43.507, -5.885, 19.57], [-39.969, -8.126, 19.57], [-45.322, -8.126, 19.57], [-47.137, -10.367, 19.57], [-30.078, -2.524, 21.652], [-28.263, -0.283, 21.652], [-31.893, -4.764, 21.652], [-37.246, -4.764, 21.652], [-35.431, -2.524, 21.652], [-39.061, -7.005, 21.652], [-44.414, -7.005, 21.652], [-40.876, -9.246, 21.652], [-46.229, -9.246, 21.652], [-48.044, -11.487, 21.652], [-27.402, -2.524, 21.652], [-48.906, -9.246, 21.652], [-29.217, -4.764, 21.652], [-34.57, -4.764, 21.652], [-32.755, -2.524, 21.652], [-36.385, -7.005, 21.652], [-41.738, -7.005, 21.652], [-39.923, -4.764, 21.652], [-43.553, -9.246, 21.652], [-47.091, -7.005, 21.652]]}, "structure_relaxed_by_DFT": {"cell_angstrom": [[-1.723, 4.482, 0.0], [-23.319, -8.964, 0.0], [0.0, 0.0, 27.152]], "elements": ["F", "F", "F", "F", "F", "F", "Al", "Al", "Al", "Al", "F", "F", "F", "F", "F", "F", "F", "F", "F", "F", "F", "F", "Al", "Al", "Al", "Al", "F", "F", "F", "F", "F", "F", "F", "F", "F", "F", "F", "F", "Al", "Al", "Al", "Al", "F", "F", "F", "F", "F", "F", "F", "F", "F", "F", "F", "F", "Al", "Al", "Al", "Al", "F", "F", "F", "F", "F", "F", "F", "F", "F", "F", "F", "F", "Al", "Al", "Al", "Al", "F", "F", "F", "F", "F", "F", "F", "F", "F", "F", "F", "F", "Al", "Al", "Al", "Al", "F", "F", "F", "F", "F", "F", "Cr", "Cr", "Cr", "Cr", "Cr", "Cr", "Cr", "Cr", "Cr", "Cr", "Cr", "Cr", "Cr", "Cr", "Cr", "Cr", "Cr", "Cr", "Cr", "Cr", "Cr", "Cr", "Cr", "Cr", "Cr", "Cr", "Cr", "Cr", "Cr", "Cr", "Cr", "Cr", "Cr", "Cr", "Cr", "Cr", "Cr", "Cr", "Cr", "Cr", "Cr", "Cr", "Cr", "Cr", "Cr", "Cr", "Cr", "Cr", "Cr", "Cr", "Cr", "Cr", "Cr", "Cr", "Cr", "Cr", "Cr", "Cr", "Cr", "Cr", "Cr", "Cr", "Cr", "Cr", "Cr", "Cr", "Cr", "Cr", "Cr", "Cr", "Cr", "Cr", "Cr", "Cr", "Cr", "Cr", "Cr", "Cr", "Cr", "Cr"], "positions_angstrom": [[-9.545, -3.097, 5.5], [-21.205, -7.579, 5.5], [-5.054, 2.615, 5.503], [-16.714, -1.867, 5.503], [-7.877, 0.176, 6.797], [-19.537, -4.306, 6.797], [-4.026, -1.445, 6.904], [-15.685, -5.927, 6.904], [-11.508, 0.614, 6.903], [-23.168, -3.868, 6.903], [-1.625, 1.316, 6.797], [-13.285, -3.166, 6.797], [-11.884, -1.04, 6.922], [-23.544, -5.522, 6.922], [-5.413, -0.468, 6.921], [-17.072, -4.95, 6.921], [-6.192, 1.727, 7.905], [-17.852, -2.755, 7.905], [-10.993, -3.19, 7.902], [-22.653, -7.672, 7.902], [-3.051, -0.632, 8.058], [-14.711, -5.113, 8.058], [-0.953, 2.166, 8.077], [-12.613, -2.316, 8.077], [-6.809, -0.006, 8.078], [-18.469, -4.488, 8.078], [-10.241, 0.665, 8.059], [-21.901, -3.817, 8.059], [-7.124, -1.751, 8.369], [-18.784, -6.233, 8.369], [-2.355, 3.25, 8.37], [-14.015, -1.231, 8.37], [-1.512, 0.986, 9.309], [-13.172, -3.496, 9.309], [-8.015, 0.495, 9.309], [-19.675, -3.987, 9.309], [-11.724, -1.414, 9.477], [-23.383, -5.896, 9.477], [-7.773, -2.988, 9.477], [-19.433, -7.47, 9.477], [-1.943, -0.747, 9.477], [-13.603, -5.229, 9.477], [-5.545, -0.08, 9.477], [-17.205, -4.562, 9.477], [-4.12, 2.014, 9.749], [-15.78, -2.468, 9.749], [-9.263, -2.014, 9.749], [-20.922, -6.496, 9.749], [-10.15, 0.23, 10.579], [-21.81, -4.252, 10.579], [-3.286, -0.254, 10.575], [-14.946, -4.735, 10.575], [-6.967, -2.144, 10.852], [-18.627, -6.626, 10.852], [-4.773, 0.725, 10.873], [-16.432, -3.756, 10.873], [-10.598, -1.489, 10.858], [-22.257, -5.971, 10.858], [-2.506, 3.629, 10.835], [-14.166, -0.853, 10.835], [-11.023, -3.214, 11.113], [-22.682, -7.695, 11.113], [-6.252, 1.688, 11.205], [-17.912, -2.794, 11.205], [-5.359, -0.543, 12.009], [-17.019, -5.025, 12.009], [-11.904, -0.95, 11.962], [-23.564, -5.432, 11.962], [-4.009, 1.535, 12.291], [-15.669, -2.947, 12.291], [-23.322, -8.934, 12.212], [-11.662, -4.452, 12.212], [-7.574, 2.238, 12.3], [-19.234, -2.243, 12.3], [-9.487, -1.635, 12.258], [-21.147, -6.117, 12.258], [-8.149, 0.54, 12.517], [-19.809, -3.942, 12.517], [-1.545, 0.969, 12.356], [-13.204, -3.512, 12.356], [-2.349, 3.191, 13.237], [-14.008, -1.291, 13.237], [-7.245, -1.695, 13.274], [-18.905, -6.176, 13.274], [-11.178, -3.678, 13.748], [-22.838, -8.16, 13.748], [-8.758, -0.722, 13.619], [-20.418, -5.203, 13.619], [-2.755, 1.479, 13.549], [-14.415, -3.002, 13.549], [-6.577, 2.134, 13.805], [-18.237, -2.348, 13.805], [-3.024, -0.293, 14.02], [-14.683, -4.775, 14.02], [-10.448, -0.074, 13.948], [-22.107, -4.557, 13.948], [-28.325, -3.701, 15.906], [-26.506, -1.493, 15.829], [-31.914, -1.431, 15.784], [-35.379, -5.896, 15.846], [-33.638, -3.693, 15.984], [-37.223, -8.124, 15.686], [-42.643, -8.164, 15.74], [-40.777, -5.962, 15.748], [-44.418, -10.407, 15.93], [-47.952, -8.123, 15.69], [-29.117, -1.48, 15.748], [-25.564, -3.642, 15.686], [-30.984, -3.682, 15.74], [-36.293, -3.641, 15.69], [-32.759, -5.926, 15.93], [-38.165, -5.974, 15.829], [-43.574, -5.913, 15.785], [-39.984, -8.183, 15.906], [-45.297, -8.175, 15.984], [-47.038, -10.378, 15.846], [-30.05, -2.559, 17.9], [-28.232, -0.316, 17.901], [-31.835, -4.8, 17.94], [-37.217, -4.8, 17.888], [-35.415, -2.558, 17.941], [-39.032, -7.048, 17.895], [-44.376, -7.039, 17.954], [-40.859, -9.298, 17.911], [-46.219, -9.277, 17.956], [-47.996, -11.533, 17.88], [-27.372, -2.567, 17.895], [-48.877, -9.281, 17.888], [-29.199, -4.817, 17.911], [-34.559, -4.796, 17.956], [-32.716, -2.558, 17.954], [-36.337, -7.051, 17.88], [-41.71, -7.041, 17.9], [-39.892, -4.797, 17.901], [-43.494, -9.282, 17.94], [-47.075, -7.04, 17.941], [-28.278, -3.681, 20.021], [-26.463, -1.44, 20.021], [-31.816, -1.44, 20.021], [-35.446, -5.922, 20.021], [-33.631, -3.681, 20.021], [-37.261, -8.163, 20.021], [-42.614, -8.163, 20.021], [-40.799, -5.922, 20.021], [-44.429, -10.404, 20.021], [-47.967, -8.163, 20.021], [-29.14, -1.44, 20.021], [-25.602, -3.681, 20.021], [-30.955, -3.681, 20.021], [-36.308, -3.681, 20.021], [-32.77, -5.922, 20.021], [-38.123, -5.922, 20.021], [-43.476, -5.922, 20.021], [-39.938, -8.163, 20.021], [-45.291, -8.163, 20.021], [-47.106, -10.404, 20.021], [-30.047, -2.561, 22.104], [-28.232, -0.32, 22.104], [-31.862, -4.802, 22.104], [-37.215, -4.802, 22.104], [-35.4, -2.561, 22.104], [-39.03, -7.042, 22.104], [-44.383, -7.042, 22.104], [-40.845, -9.283, 22.104], [-46.198, -9.283, 22.104], [-48.013, -11.524, 22.104], [-27.371, -2.561, 22.104], [-48.875, -9.283, 22.104], [-29.186, -4.802, 22.104], [-34.539, -4.802, 22.104], [-32.724, -2.561, 22.104], [-36.354, -7.042, 22.104], [-41.707, -7.042, 22.104], [-39.892, -4.802, 22.104], [-43.522, -9.283, 22.104], [-47.06, -7.042, 22.104]]}, "run_times": ["search of a film's placings with PET-MAD (176 atoms): 202 s on 16 vCPUs (Intel Xeon).", "r²SCAN+rVV10 relaxation of a slab in our DFT code (176 atoms): 746 s on 60 vCPUs (AMD EPYC).", "r²SCAN+rVV10 relaxation of a slab in our DFT code, 5 runs (80 to 96 atoms): 92 to 616 s each on 16 vCPUs (AMD EPYC, Intel Xeon).", "r²SCAN+rVV10 levels of a slab in our DFT code (176 atoms): 170 s on 60 vCPUs (AMD EPYC)."]}